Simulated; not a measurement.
{"formula": "BaSm2CuO5", "space_group": "Pnma", "property": "relaxed structure and ground state", "method": {"name": "B3LYP", "program": "our DFT code", "in_general": "The crystal is relaxed with density functional theory in our DFT code, a plane-wave PAW code, using B3LYP, a hybrid functional that was fitted to molecules, with a fifth of exact exchange, with spin. DFT starts from a learned potential's guess (PET-MAD or PET-OMat) where that lies near the starting structure, and from the starting structure too where the guess goes far. A few collinear magnetic orders are tried wherever a moment survives, and the relaxation keeps the starting symmetry unless such an order lowers it. All this is at 0 K, for perfectly ordered crystals, without zero-point energy, spin–orbit coupling, a Hubbard U or long-range dispersion forces. Here r²SCAN relaxes each crystal first and searches its magnetic orders. B3LYP then relaxes it again on a coarser k-mesh, and its energy is corrected to the usual mesh by the change that r²SCAN shows between the two. In HSE06, where we tested it, that leaves an error of about 2 meV per atom in an insulator, and up to 20 in a metal. Where both functionals give a crystal no moments and a gap of over 0.15 eV, and r²SCAN shows that the coarser mesh displaces its structure, that is corrected in the same way.", "caveats": ["Holding 4f in the core can leave false steps in formation energy against La and Lu, which keep it in the valence. We haven't measured them in B3LYP. A frozen 4f shell overstates the lanthanides' contraction. In our r²SCAN tests against measured cells, insulators' volumes were typically 2% too large with Pr or Nd and 1 to 2% too small with Dy to Tm, against 0.5% too large with Y, La or Lu.", "Our PAW files hold the 4f electrons of Sm in the core, as those of a trivalent ion, so its 4f moments and levels are left out unless a method treats that shell by name."]}, "notes": ["Sm is calculated as trivalent, with its 4f electrons held in the core, so their moment and levels are left out. Its PAW file is pslibrary's, regenerated by Quantum ESPRESSO 7.5's atomic code with an added f projector that was set by agreement with VASP.", "Holding 4f in the core can leave false steps in formation energy against La and Lu, which keep it in the valence. We haven't measured them in B3LYP. A frozen 4f shell overstates the lanthanides' contraction. In our r²SCAN tests against measured cells, insulators' volumes were typically 2% too large with Pr or Nd and 1 to 2% too small with Dy to Tm, against 0.5% too large with Y, La or Lu."], "values": {"volume_Å3_per_atom": 14.98, "density_g_per_cm3": 7.17, "formation_energy_eV_per_atom": -2.888, "band_gap_eV": 3.53, "least_direct_gap_eV": 3.68, "magnetic_order_without_4f_moments": "antiferromagnetic", "net_spin_moment_without_4f_moments_μB_per_formula_unit": 0.0, "largest_atomic_spin_moment_without_4f_moments_μB": 0.67}, "structure": {"cell": {"a": 12.483, "b": 5.807, "c": 7.437}, "sites": [["Ba", "4c", 0.0933, 0.25, 0.0675], ["Sm", "4c", 0.2134, 0.25, 0.6101], ["Sm", "4c", 0.4267, 0.25, 0.8932], ["Cu", "4c", 0.3389, 0.25, 0.2788], ["O", "4c", 0.4041, 0.25, 0.5772], ["O", "8d", 0.0697, 0.5108, 0.6618], ["O", "8d", 0.2284, 0.0082, 0.3475]], "relaxed_in": "B3LYP", "starting_structure": "a measured one from the Crystallography Open Database", "before_relaxation": {"space_group": "Pnma", "cell": {"a": 12.405, "b": 5.744, "c": 7.283}, "sites": [["Ba", "4c", 0.0942, 0.25, 0.0679], ["Sm", "4c", 0.211, 0.25, 0.6146], ["Sm", "4c", 0.4261, 0.25, 0.8946], ["Cu", "4c", 0.3408, 0.25, 0.2868], ["O", "4c", 0.405, 0.25, 0.576], ["O", "8d", 0.063, 0.511, 0.668], ["O", "8d", 0.226, 0.006, 0.351]]}}, "measured": ["Measured at an unlisted temperature: a = 12.405 Å, b = 5.744 Å and c = 7.283 Å (Schiffler and Müller-Buschbaum, Zeitschrift für anorganische und allgemeine Chemie, 1986; COD 2002374). The relaxed volume is 3.9% larger. In the measured cell, the relaxed fractional coordinates put every atom within 0.10 Å of its measured place."], "notes_on_the_results": {"notes": ["Relaxed BaSm₂CuO₅: space group Pnma, 36 atoms in the primitive cell, 14.98 Å³ per atom, 7.17 g/cm³", "Neighbours: Ba has 11 O at 2.59 to 3.39 Å and 2 Cu at 3.37 and 3.45 Å. Sm1 has 7 O at 2.38 to 2.43 Å. Sm2 has 7 O at 2.37 to 2.47 Å and 1 Cu at 3.07 Å. Cu has 5 O (2 at 2.00, 2 at 2.03 and 1 at 2.36 Å) and 2 Sm at 2.92 and 3.07 Å [CuO₅ square pyramid]. O1 has 1 Cu at 2.36 Å, 2 Sm at 2.37 and 2.39 Å and 3 Ba (1 at 2.59 and 2 at 2.90 Å). O2 and O3 have 1 Cu at 2.00 to 2.03 Å, 3 Sm at 2.38 to 2.47 Å and 2 Ba at 3.03 to 3.39 Å. The shortest Sm–Sm distance is 3.39 Å, Ba–Sm 3.72 Å and Ba–Ba 3.85 Å.", "Formation energy: −2.888 eV per atom, from bcc Ba (space group Im-3m), rhombohedral Sm (space group R-3m), fcc Cu (space group Fm-3m) and O₂ molecules.", "Magnetism: antiferromagnetic, with no net moment. Spins are parallel out to 5.81 Å, and opposed in all of the Cu–Cu pairs at 5.95 Å and in all at 6.26 Å. The spins form (100) layers 2.2 to 4.0 Å apart, two up and two down. The moments within atomic spheres, whose radii are about 0.4 of each atom's shortest bond and so grow with it, are Cu ±0.67, O2 ±0.08, O3 ±0.08 μB. Sm's 4f moment is left out, since its 4f electrons are held in the core. r²SCAN searched the magnetic orders from 14 collinear starts, and its best with opposed spins was then relaxed in B3LYP, as were parallel spins. In B3LYP it lies 3.9 meV per Cu below them. In r²SCAN itself, the best order with opposed spins lies 9.4 meV per Cu below parallel spins.", "r²SCAN had relaxed the crystal to 14.43 Å³ per atom.", "Band gap (B3LYP): 3.53 eV, indirect, from the zone-boundary point k = (0.5, 0, 0) to a point near k = (0.5, 0.42, 0). The least direct gap is 3.68 eV, at the zone-boundary point k = (0.5, 0, 0). On this structure r²SCAN's gap is 1.51 eV, and its least direct gap is 1.66 eV. Here k is in the reciprocal axes of the conventional cell."]}, "run_times": {"this_calculation": ["The learned potential PET-OMat, first guess at the structure, which DFT may not use (36 atoms): 9 s on 4 vCPUs (Intel Xeon).", "Our DFT code, r²SCAN single point, 12 runs (36 atoms): from 16 s (12 k-points, light settings) to 98 s (16 k-points, spin-polarised) on 4 vCPUs (AMD EPYC), summing to 8.1 min.", "Our DFT code, r²SCAN single point, 13 runs (spin-polarised): from 12 s (36 atoms, 24 k-points, light settings) to 1.8 min (72 atoms, 8 k-points, light settings) on 16 vCPUs, summing to 8.0 min.", "Our DFT code, r²SCAN relaxation (36 atoms, 40 k-points, spin-polarised, 5 steps): 72 s on 16 vCPUs (Intel Xeon).", "Our DFT code, B3LYP single point, 4 runs (36 atoms, 18 k-points, spin-polarised): 4.3 to 5.2 min each on 32 vCPUs, summing to 19 min.", "Our DFT code, PBEsol+U single point, 4 runs (36 atoms, 6 k-points, spin-polarised): 20 to 33 s each on 4 vCPUs (AMD EPYC), summing to 1.8 min.", "Our DFT code, PBEsol+U search for the lowest filling of the orbitals, 2 runs (36 atoms, 6 k-points, spin-polarised, light settings): 23 s each on 4 vCPUs (AMD EPYC).", "Our DFT code, B3LYP relaxation, 2 runs (36 atoms, 18 k-points, spin-polarised, 8 steps): 23 to 28 min each on 32 vCPUs.", "Our DFT code, r²SCAN single point with band energies, 3 runs (36 atoms, 105 k-points, spin-polarised): from 72 s (bands at 34 k-points) to 5.2 min (bands at 60 k-points) on 16 vCPUs, summing to 10 min.", "Our DFT code, B3LYP single point with band energies (36 atoms, 18 k-points, bands at 7 k-points, spin-polarised): 24 min on 32 vCPUs (Intel Xeon).", "Together these used 56 vCPU-hours."]}}